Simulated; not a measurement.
{"formula": "TlGaAl2Cl8", "space_group": "P-3m1", "property": "spin–orbit splittings at the band edges", "method": {"name": "r²SCAN with spin–orbit coupling", "program": "dft", "known_error": "In our tests on 11 semiconductors with no atom heavier than tellurium, r²SCAN's split-off energies were typically 5% under the measured ones (in Carrier and Wei, arXiv:cond-mat/0403409), while its gaps are usually too narrow, and its spin splittings have had only one test against measurement (Sakano et al., arXiv:1205.3005)."}, "notes": ["The bands, and so the gap, were made self-consistent with spin–orbit coupling, with no atom moved.", "The crystal has an inversion, which with time reversal keeps every level twofold, so no band's spins are split.", "The remaining notes are on the crystal's structure and ground state.", "Without spin–orbit coupling, the gap in r²SCAN+rVV10 of a halide of Tl or Pb is typically about 10% too narrow."], "values": {"r²SCAN_gap_without_the_coupling_eV": 4.67, "r²SCAN_gap_with_the_coupling_eV": 4.6, "valence_top_at": "K", "conduction_bottom_at": "Γ", "valence_spin_splitting_meV": 0, "valence_spin_splitting_coefficient_α_eV_Å": 0, "conduction_spin_splitting_meV": 0, "conduction_spin_splitting_coefficient_α_eV_Å": 0}, "structure": {"cell": {"a": 7.055, "c": 9.366}, "sites": [["Tl", "1a", 0, 0, 0], ["Ga", "1b", 0, 0, 0.5], ["Al", "2d", "1/3", "2/3", 0.187], ["Cl", "2d", "1/3", "2/3", 0.9603], ["Cl", "6i", 0.1687, 0.8313, 0.2688]], "relaxed_in": "r²SCAN+rVV10", "starting_structure": "a calculated one from the Alexandria database"}, "ground_state": {"method": "r²SCAN+rVV10", "program": "dft", "energy_above_hull_meV_per_atom": 76, "magnetic_order": "none"}, "notes_on_the_results": {"notes": ["Without the coupling, neither edge is a threefold level that lies clear of the other bands, so no split-off energy is given."]}, "run_times": {"this_property": ["r²SCAN single point, 2 runs (12 atoms): 8 s (36 k-points) and 11 s (108 k-points) on 4 vCPUs (Intel Xeon).", "r²SCAN single point with band energies, 2 runs (12 atoms, 36 k-points): 11 s (bands at 12 k-points) and 19 s (bands at 25 k-points) on 4 vCPUs (Intel Xeon).", "r²SCAN+SOC single point with band energies (12 atoms, 36 k-points, with a search for the band edges over many further k-points): 6 s on 16 vCPUs (AMD EPYC).", "Together these used 4.9 vCPU-minutes."]}}